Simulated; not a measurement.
{"formula": "Sc2PdAuGa4", "space_group": "Amm2", "property": "relaxed structure and formation energy", "method": {"name": "r²SCAN", "program": "our DFT code", "known_error": "On alloys and other crystals with few anions or none in our tests, it missed measured formation enthalpies by 0.05 eV per atom and volumes by 1.5% on average. Its competing phases and elements may have used any of our builds. Put on one zero, their energies agreed within 0.13 meV per atom in nine of ten, but about one magnetic run in fifty ended in another state."}, "notes": ["A learned potential took the relaxation's first steps, and DFT finished it. No distortion of lower symmetry was looked for, except any that an order of spins or orbitals brings, so the crystal may be unstable against one.", "The values with spin–orbit coupling rest on a further run, with no atom moved. All the others leave it out. In our tests on six compounds, our DFT code and VASP differed by 0.01 eV per atom on average in the coupling's effect on the formation energy.", "The hull is built from a list of measured and predicted phases of these elements, in the same method. Most of those were relaxed by a learned potential and then loosely by DFT, which in a few left the potential's cell as it was.", "In our tests the cohesive energies of 22 transition metals missed by 0.4 eV per atom on average, and a compound carries its elements' errors in proportion.", "The states at the Fermi level are averaged over about 0.1 eV.", "A label such as Sc1 counts that element's sites, in the structure's order.", "The formation energy is relative to hcp Sc (ferromagnetic in r²SCAN, unlike the real metal; the moments lower that metal by about 40 meV per Sc atom), fcc Pd (ferromagnetic in r²SCAN, unlike the real metal; the moments lower that metal by about 10 meV per Pd atom), fcc Au and α-Ga.", "Our list of phases has no other structure of this formula, so none was compared."], "structure": {"cell": {"a": 6.467, "b": 4.287, "c": 9.886}, "sites": [["Sc", "2a", 0, 0, 0], ["Sc", "2b", 0.5, 0, 0.1683], ["Pd", "2a", 0, 0, 0.2857], ["Au", "2b", 0.5, 0, 0.8792], ["Ga", "4c", 0.197, 0, 0.7061], ["Ga", "4c", 0.2934, 0, 0.458]], "relaxed_in": "r²SCAN", "before_relaxation": {"source": "a calculated one from the Open Quantum Materials Database", "space_group": "Amm2", "cell": {"a": 6.542, "b": 4.295, "c": 9.964}, "sites": [["Sc", "2a", 0, 0, 0], ["Sc", "2b", 0.5, 0, 0.1633], ["Pd", "2a", 0, 0, 0.2843], ["Au", "2b", 0.5, 0, 0.8761], ["Ga", "4c", 0.1975, 0, 0.7045], ["Ga", "4c", 0.2922, 0, 0.4556]]}}, "values": {"formation_energy_eV_per_atom": -0.719, "energy_above_hull_meV_per_atom": 0, "cohesive_energy_eV_per_atom": 4.09, "band_gap_eV": 0.0, "states_at_fermi_level_per_eV_per_atom": 0.24, "unenhanced_sommerfeld_coefficient_mJ_per_K2_per_mol_of_atoms": 0.58, "density_g_per_cm3": 8.15, "volume_Å3_per_atom": 17.13, "magnetic_order": "none", "formation_energy_with_spin_orbit_eV_per_atom": -0.73, "band_gap_with_spin_orbit_eV": 0.0, "states_at_fermi_level_with_spin_orbit_per_eV_per_atom": 0.25, "dimensions_of_bonding": 3, "is_polar": true, "nearest_neighbours_Å": {"Ga–Ga": 2.53, "Pd–Ga": 2.55, "Au–Ga": 2.6, "Sc–Pd": 2.82, "Sc–Au": 2.86}, "neighbours": {"Sc1": "3 Pd (1 at 2.82 and 2 at 3.01 Å), 10 Ga (4 at 2.89, 2 at 3.17 and 4 at 3.22 Å), 2 Au at 3.45 Å and 2 Sc at 3.64 Å", "Sc2": "3 Au (1 at 2.86 and 2 at 2.99 Å), 10 Ga (4 at 2.93, 2 at 3.16 and 4 at 3.27 Å), 2 Pd at 3.44 Å and 2 Sc at 3.64 Å", "Pd": "6 Ga (2 at 2.55 and 4 at 2.61 Å) and 3 Sc (1 at 2.82 and 2 at 3.01 Å)", "Au": "6 Ga (2 at 2.60 and 4 at 2.64 Å) and 3 Sc (1 at 2.86 and 2 at 2.99 Å)", "Ga1": "2 Ga at 2.53 and 2.55 Å, 1 Au at 2.60 Å, 2 Pd at 2.61 Å and 5 Sc (2 at 2.93, 1 at 3.17 and 2 at 3.22 Å)", "Ga2": "2 Ga at 2.53 and 2.67 Å, 1 Pd at 2.55 Å, 2 Au at 2.64 Å and 5 Sc (2 at 2.89, 1 at 3.16 and 2 at 3.27 Å)"}, "shortest_distances_of_other_pairs_Å": {"Pd–Au": 3.99}, "lowest_mixture_of_other_formulas": [{"formula": "Sc2AuGa3", "space_group": "P3m1", "share_of_atoms": 0.75, "formation_energy_eV_per_atom": -0.734, "structure_is_by_analogy": true}, {"formula": "PdGa", "space_group": "P2_13", "share_of_atoms": 0.25, "formation_energy_eV_per_atom": -0.656, "structure_is_from": "the Materials Project"}], "energy_above_that_mixture_meV_per_atom": -4}, "notes_on_the_results": {"notes": ["The relaxed crystal is itself among the listed phases, one from OQMD.", "No lower state came from starting with parallel spins."]}, "run_times": {"relaxation_and_ground_state": ["The learned potential PET-MAD, first guess at the structure, which DFT may not use (8 atoms): 11 s on 4 vCPUs (AMD EPYC).", "Our DFT code, r²SCAN single point, 5 runs (8 atoms): from 12 s (240 k-points, light settings) to 33 s (600 k-points) on 4 vCPUs (AMD EPYC), summing to 1.7 min.", "Our DFT code, r²SCAN relaxation (8 atoms, 300 k-points, 5 steps): 11 s on 16 vCPUs (AMD EPYC).", "Our DFT code, r²SCAN single point with band energies (8 atoms, 320 k-points, bands at 261 k-points): 15 s on 16 vCPUs (AMD EPYC).", "Our DFT code, r²SCAN single point with density of states (8 atoms, 162 k-points, 1,296-point k-mesh for the density of states): 14 s on 16 vCPUs (AMD EPYC).", "Our DFT code, r²SCAN+SOC single point with density of states (8 atoms, 162 k-points, 1,296-point k-mesh for the density of states): 25 s on 16 vCPUs (AMD EPYC).", "Together these used 25 vCPU-minutes."]}}